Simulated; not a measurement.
{"formula": "CsIF4", "space_group": "I4/mcm", "property": "electric field gradients and quadrupole couplings", "method": {"name": "r²SCAN", "program": "dft", "known_error": "In our tests on 74 crystals, 83 quadrupole couplings of various elements lay typically 10% from the measured ones, and within 25% four times in five, though small ones can be far off."}, "notes": ["The gradients are for atoms at rest. Vzz is the tensor's principal value of largest size. A coupling is the size of eQVzz/h, for the isotope's tabulated quadrupole moment Q (Stone, IAEA, INDC(NDS)-0833, 2021).", "Spin–orbit coupling is left out, which can move the gradients at and beside I. In our tests it moved some heavy elements' by next to nothing, and Bi's in Bi₂Se₃ by over half.", "The remaining notes are on the crystal's structure and ground state.", "The gap of a halide in r²SCAN is typically 25 to 35% too narrow, by our tests."], "values": {"sites": {"Cs": {"Vzz_1e21_V_per_m2": 2.77, "asymmetry": 0.0, "isotope": "133Cs", "quadrupole_coupling_size_MHz": 0.229, "highest_NQR_line_MHz": 0.049}, "I": {"Vzz_1e21_V_per_m2": -224, "asymmetry": 0.0, "Vzz_axis": "at right angles to c", "isotope": "127I", "quadrupole_coupling_size_MHz": 3731, "highest_NQR_line_MHz": 1119}, "F": {"Vzz_1e21_V_per_m2": 15.0, "asymmetry": 0.25}}}, "structure": {"cell": {"a": 6.83, "c": 12.318}, "sites": [["Cs", "4a", 0, 0, 0.25], ["I", "4d", 0, 0.5, 0], ["F", "16l", 0.1487, 0.6487, 0.1175]], "relaxed_in": "r²SCAN", "starting_structure": "a calculated one, made by putting other elements into a structure from the Materials Project or the Crystallography Open Database and relaxing it with the learned potential PET-OMat"}, "ground_state": {"method": "r²SCAN", "program": "dft", "energy_above_hull_meV_per_atom": 0, "magnetic_order": "none"}, "notes_on_the_results": {"notes": ["Among the atoms of I, Vzz lies along 2 different directions.", "By Löwdin's projections, I's p orbital along the axis of Vzz holds 1.97 electrons, and the two across it 0.67 each on average. These counts move charge from anions to cations, so they compare only between sites with like neighbours, and to about 0.03 electron. In our tests such counts followed large changes of a gradient, but not always those of about 10%."]}, "run_times": {"this_property": ["r²SCAN single point with electric field gradients (12 atoms, 147 k-points): 16 s on 4 vCPUs (Intel Xeon).", "r²SCAN single point (12 atoms, 147 k-points): 18 s on 4 vCPUs (Intel Xeon).", "Together these used 2.3 vCPU-minutes."]}}